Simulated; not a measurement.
{"formula": "BaIrSn3", "space_group": "I4mm", "property": "Bader charges", "method": {"name": "r²SCAN, with Bader's analysis of the density", "program": "our DFT code", "known_error": "In our tests on over 100 crystals, our DFT code's and VASP's mean charges of an element differed by 0.01 e in the median, and by about 0.3 e at most, in perchlorates, where our DFT code's match a calculation with all the electrons."}, "notes": ["Sites are numbered by element in the order of the structure's list, and are given only where an element's atoms differ by 0.05 e or more.", "A Bader charge is not an oxidation state: in a salt it's usually smaller, and in an alloy it also counts how the atoms share the space.", "Our own script averages the atoms' charges, and gives any maximum of the density on a bond between two like atoms of a non-metal or metalloid to those atoms.", "Electrons between the atoms, as in an electride, count as an atom's unless the density has a maximum there.", "The values leave out spin–orbit coupling."], "values": {"mean_charges_e": {"Ba": 1.25, "Ir": -1.34, "Sn": 0.03}, "charges_of_unlike_sites_e": {"Sn1": -0.18, "Sn2": 0.14}, "mean_basin_volumes_Å3": {"Ba": 26.7, "Ir": 27.6, "Sn": 26.4}}, "structure": {"cell": {"a": 4.892, "c": 11.143}, "sites": [["Ba", "2a", 0, 0, 0], ["Ir", "2a", 0, 0, 0.3438], ["Sn", "2a", 0, 0, 0.5754], ["Sn", "4b", 0, 0.5, 0.2494]], "relaxed_in": "r²SCAN", "starting_structure": "a calculated one, made by putting other elements into a structure from the Materials Project or the Crystallography Open Database and relaxing it with the learned potential PET-OMat"}, "ground_state": {"method": "r²SCAN", "program": "our DFT code", "energy_above_hull_meV_per_atom": 0, "magnetic_order": "none"}, "run_times": {"this_property": ["Our DFT code, r²SCAN single point with Bader charges (5 atoms, 600 k-points): 22 s on 4 vCPUs (AMD EPYC)."]}}